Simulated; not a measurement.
{"formula": "LaPdZnGe2", "space_group": "I-4m2", "property": "optical response and colour of a metal", "method": {"name": "r²SCAN", "program": "dft", "known_error": "In our tests on 21 metals, its reflectance near 633 nm missed the measured one by 4 percentage points in the median, but by 19 to 28 in copper, TiN and AuAl₂, and in an earlier test by 38 in VN."}, "notes": ["The spectrum is that of independent particles, without local fields or spin–orbit coupling. The free electrons' damping isn't calculated, but taken as 0.1 eV. The transitions between bands are smeared by 0.1 eV, and their lifetimes, which would smooth peaks and dips, are left out.", "A reflectance is a flat surface's at normal incidence, and the colour is that of its mirror reflection in daylight. They and ε are means over polarisations. The film is free-standing and has that mean ε, and the sunlight is AM1.5G. The sphere is far smaller than the wavelength, and a value for a range is a mean over photon energy. The dip is the lowest clear local minimum from 390 to 750 nm, and its place is only rough.", "r²SCAN misplaces the f levels of La, so the transitions from or to them are unreliable.", "The lowest plasmon is taken as the first energy at which ε₁ rises through zero with an ε₂ under 2, or under 5 if that zero is sharp. The strongest peak of energy loss can lie far higher. Over 8 eV ε₁ often grazes zero, so the plasmon can be many eV wide, and another zero could have counted. Its energy hasn't been tested against measurement."], "values": {"unscreened_plasma_energy_of_free_electrons_eV": 4.15, "least_unscreened_plasma_energy_over_polarisations_eV": 3.72, "polarisation_of_plasmon_and_onset": "across c", "lowest_plasmon_eV": 14.76, "interband_onset_eV": 0.43, "reflectance_percent": {"450 nm": 52, "550 nm": 49, "633 nm": 48, "650 nm": 49}, "permittivity_at_633_nm": {"ε1": 2.3, "ε2": 17}, "dip_in_reflectance": {"wavelength_nm": 600, "reflectance_percent": 48}, "interband_ε2": {"0.5 eV": 3.3, "0.75 eV": 17, "1 eV": 44, "1.25 eV": 35, "1.5 eV": 23, "2 eV": 16, "3 eV": 15, "5 eV": 11}, "colour_CIELAB": {"L*": 75, "a*": 0, "b*": -3, "C*": 3}, "sunlight_absorbed_by_an_opaque_piece_percent": 46, "daylight_through_a_10_nm_film_percent": 26, "width_of_hyperbolic_range_eV": 0.01, "absorption_of_a_small_sphere_in_water_um2_per_um3": {"400 to 700 nm": 14, "700 to 1350 nm": 5.7}, "mean_interband_ε2_from_800_to_2500_nm": 27}, "structure": {"cell": {"a": 4.264, "c": 10.636}, "sites": [["La", "2a", 0, 0, 0], ["Pd", "2c", 0, 0.5, 0.25], ["Zn", "2d", 0, 0.5, 0.75], ["Ge", "4e", 0, 0, 0.3814]], "relaxed_in": "r²SCAN", "starting_structure": "a calculated one from the Alexandria database"}, "ground_state": {"method": "r²SCAN", "program": "dft", "energy_above_hull_meV_per_atom": 0, "magnetic_order": "none"}, "notes_on_the_results": {"notes": ["The free electrons' plasma energy is 4.15 eV (4.4 across c and 3.7 along c). The plasmon is given for light polarised across c, where the crystal conducts best. That polarisation's ε₁ first rises through zero at 0.67 eV, but with an ε₂ of 13 that is too damped to count as a plasmon. The lowest zero that is sharp, or has little loss, is the plasmon at 14.76 eV.", "Up to 8 eV, the mean ε₂ of the transitions between bands has local peaks of 44 at 1.0 eV and 11 at 5.0 eV. For light polarised across c, the ε₂ of the transitions between bands first reaches 1 at 0.43 eV. A clear window, in which it stays under 1 just above the plasmon, is looked for only where the plasmon lies under 5 eV.", "At 633 nm, by axis, ε is 6.0 + 14i across c and −5.0 + 22i along c. Depending on the polarisation, it reflects 43% across c and 60% along c, a contrast of 17 points.", "The absorption of a small sphere of it in water has no strong, clear peak between 0.5 and 5 eV, but rises to 44 μm² per μm³ by 5 eV. The sphere's plasmon needs ε₁ near −3.5 and a small ε₂.", "From 1.56 eV to 2.94 eV, ε₁ is negative for one polarisation and positive for another, and that is the widest of several such stretches. But to count as hyperbolic it has to be larger in size than ε₂ in both, and no such range is 0.05 eV wide. Within that stretch it comes nearest at 2.56 eV, where ε is 5.5 + 20i across c and −4.2 + 15i along c."]}, "run_times": {"this_property": ["r²SCAN single point with independent-particle optics (5 atoms, 600 k-points, 46 empty bands, k·p interpolation between the k-points): 2.7 min on 4 vCPUs (AMD EPYC)."]}}